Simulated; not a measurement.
{"formula": "NaCu2ZrCl8", "space_group": "P-1", "property": "effective masses", "method": {"name": "r²SCAN+rVV10 without spin–orbit coupling or phonons, as the bare bands' conductivity masses, averaged over each edge's carriers at 300 K", "program": "The DFT code and BoltzTraP2 26.3.1"}, "notes": ["A carrier's mass is the harmonic mean over directions.", "The distance to the next band is the least at one k-point, among the states within 0.1 eV of the edge.", "A density-of-states mass is that of one band with both spins which would hold as many carriers.", "The moments are held in their order, which a real crystal may have lost at 300 K. Another order, even of nearly the same energy, can halve or double a heavy mass.", "Coordinates of k are in the reciprocal axes of the conventional cell.", "The remaining notes are on the crystal's structure and ground state.", "r²SCAN binds monovalent Cu in halides too weakly against divalent Cu and the metal, by 0.3 to 0.5 eV for each Cu atom in our tests against measurement. So it makes the real CuCl, CuBr and CuI unstable, and halides with less Cu too stable.", "Without a U, the gap in r²SCAN+rVV10 of a compound with moments on an open d shell can be several times too narrow.", "r²SCAN+rVV10 can choose the wrong magnetic order, or give one to a crystal that really has none."], "caution": "Some of these results are doubtful; see the notes after them.", "structure": {"cell": {"a": 6.154, "b": 6.38, "c": 7.913, "alpha": 108.71, "beta": 89.26, "gamma": 103.22}, "sites": [["Na", "1a", 0, 0, 0], ["Cu", "2i", 0.5352, 0.3481, 0.8222], ["Zr", "1b", 0, 0, 0.5], ["Cl", "2i", 0.1014, 0.7413, 0.2112], ["Cl", "2i", 0.1123, 0.7784, 0.6675], ["Cl", "2i", 0.3856, 0.247, 0.5408], ["Cl", "2i", 0.4354, 0.2699, 0.0705]], "relaxed_in": "r²SCAN+rVV10", "starting_structure": "a calculated one from the Alexandria database"}, "values": {"electron_mass_mₑ": 5.2, "electron_masses_by_direction_mₑ": {"at 7° from [111]": 3.7, "at 16° from b": 4.4, "at 18° from [10−1]": 12}, "electron_density_of_states_mass_mₑ": 2.7, "effective_density_of_conduction_states_at_300_K_per_cm3": 1.1e+20, "conduction_bottom_at": "zone-boundary point k = (0, 0.5, 0)", "distance_to_the_next_conduction_band_of_its_spin_eV": 2.04, "distance_to_the_conduction_bottom_of_the_other_spin_eV": 2.01, "hole_mass_mₑ": 7.8, "hole_masses_by_direction_mₑ": {"at 7° from a": 4.1, "at 16° from b": 11, "at 15° from the normal to the ab plane": 19}, "hole_density_of_states_mass_mₑ": 4.4, "effective_density_of_valence_states_at_300_K_per_cm3": 2.3e+20, "valence_top_at": "zone-boundary point k = (0.5, −0.5, 0.5)", "distance_to_the_next_valence_band_of_its_spin_eV": 0.16, "distance_to_the_valence_top_of_the_other_spin_eV": 0.46}, "ground_state": {"method": "r²SCAN+rVV10", "program": "dft", "energy_above_hull_meV_per_atom": 26, "magnetic_order": "ferromagnetic", "kind_of_order_is_decided_in_this_method": false}, "notes_on_the_results": {"notes": ["The gap of these bands, 0.34 eV, is well under HSE06's, 0.92, but HSE06 can overstate the gaps of such compounds, so either may be the nearer.", "The remaining notes are on the crystal's structure and ground state.", "The crystal's relaxation moved far from the starting structure.", "The crystal's strongest bonds, judged by their lengths, formed layers before its relaxation, and now form a three-dimensional network.", "The magnetic order is undecided, since the lowest states are too close to rank with confidence.", "The gap depends on the order: in r²SCAN+rVV10 and on the same k-points, another state, with opposed spins and no net moment, has a gap that is 0.10 eV wider."], "on_the_method": {"known_error": "We have no test on magnets or on bands as narrow as its electrons' and holes', whose masses depend strongly on the functional, and whose real carriers often hop as small polarons."}}, "run_times": {"this_property": ["r²SCAN+rVV10 single point with band energies, 4 runs (12 atoms, 144 k-points, spin-polarised): from 39 s to 63 s (both of those: bands at 320 k-points) on 16 vCPUs (Intel Xeon), summing to 3.2 min.", "BoltzTraP2, band interpolation and Boltzmann transport (12 atoms, 6 bands, 356 irreducible k-points): 3 s on 4 vCPUs (AMD EPYC).", "Together these used 51 vCPU-minutes."]}}